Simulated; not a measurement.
{"formula": "Ca3Rh4P4", "space_group": "Immm", "property": "electric field gradients and quadrupole couplings", "method": {"name": "r²SCAN", "program": "dft", "known_error": "In our tests on 74 crystals, 83 quadrupole couplings of various elements lay typically 10% from the measured ones, and within 25% four times in five, though small ones can be far off."}, "notes": ["The gradients are for atoms at rest. Vzz is the tensor's principal value of largest size. A coupling is the size of eQVzz/h, for the isotope's tabulated quadrupole moment Q (Stone, IAEA, INDC(NDS)-0833, 2021). A site's number counts its element's sites in the structure's order."], "structure": {"cell": {"a": 4.004, "b": 4.055, "c": 23.478}, "sites": [["Ca", "2a", 0, 0, 0], ["Ca", "4j", 0.5, 0, 0.1424], ["Rh", "4i", 0, 0, 0.2475], ["Rh", "4j", 0.5, 0, 0.4026], ["P", "4i", 0, 0, 0.4514], ["P", "4j", 0.5, 0, 0.3058]], "relaxed_in": "r²SCAN", "starting_structure": "a guess, made by putting other elements into another crystal's structure, and relaxing or resizing it with learned potentials"}, "values": {"sites": {"Ca1": {"Vzz_1e21_V_per_m2": 2.15, "asymmetry": 0.39, "Vzz_axis": "along a", "isotope": "43Ca", "quadrupole_coupling_size_MHz": 2.12, "highest_NQR_line_MHz": 0.448}, "Ca2": {"Vzz_1e21_V_per_m2": 0.93, "asymmetry": 0.31, "Vzz_axis": "along c", "isotope": "43Ca", "quadrupole_coupling_size_MHz": 0.914, "highest_NQR_line_MHz": 0.194}, "Rh1": {"Vzz_1e21_V_per_m2": -1.15, "asymmetry": 0.31}, "Rh2": {"Vzz_1e21_V_per_m2": 11.7, "asymmetry": 0.18}, "P1": {"Vzz_1e21_V_per_m2": 6.6, "asymmetry": 0.36}, "P2": {"Vzz_1e21_V_per_m2": -3.13, "asymmetry": 0.07}}}, "ground_state": {"method": "r²SCAN", "program": "dft", "energy_above_hull_meV_per_atom": 9, "magnetic_order": "none"}, "notes_on_the_results": {"notes": ["At Rh1, Rh2, P1 and P2, a coarser mesh of k-points may change the gradient by up to a quarter, or by 0.04 × 10²¹ V/m² where it is small."]}, "run_times": {"this_property": ["r²SCAN single point with electric field gradients, 2 runs (11 atoms): 12 s (560 k-points) and 13 s (1,024 k-points) on 16 vCPUs (AMD EPYC)."]}}